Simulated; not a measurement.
{"formula": "NaLiPbCl4", "space_group": "Imma", "property": "relaxed structure and formation energy", "method": {"name": "r²SCAN+rVV10", "program": "dft"}, "notes": ["A learned potential took the relaxation's first steps, and DFT finished it. No distortion of lower symmetry was looked for, except any that an order of spins or orbitals brings, so the crystal may be unstable against one.", "The values with spin–orbit coupling rest on a further run, with no atom moved. All the others leave it out. In our tests on four compounds of Pb, formation energies lay 0.12 eV per atom below measured enthalpies on average without the coupling, and 0.03 below with it.", "The hull is built from a list of measured and predicted phases of these elements, in the same method. Most of those were relaxed by a learned potential and then loosely by DFT, which in a few left the potential's cell as it was.", "Without spin–orbit coupling, which lowers free atoms of Tl, Pb, Bi and Po, the cohesive energy is too high.", "A label such as Cl1 counts that element's sites, in the structure's order.", "The formation energy is relative to bcc Na, bcc Li, fcc Pb and Cl₂ molecules.", "Our list of phases has no other structure of this formula, so none was compared.", "Without spin–orbit coupling, the gap in r²SCAN+rVV10 of a halide of Tl or Pb is typically about 10% too narrow.", "With spin–orbit coupling a gap in r²SCAN+rVV10 is usually too narrow, so it needn't be nearer the real one than the gap without."], "values": {"formation_energy_eV_per_atom": -1.788, "energy_above_hull_meV_per_atom": 60, "cohesive_energy_eV_per_atom": 3.37, "band_gap_eV": 3.93, "gap_is_direct": false, "least_direct_gap_eV": 4.19, "density_g_per_cm3": 3.51, "volume_Å3_per_atom": 25.58, "magnetic_order": "none", "formation_energy_with_spin_orbit_eV_per_atom": -1.744, "band_gap_with_spin_orbit_eV": 3.48, "least_direct_gap_with_spin_orbit_eV": 3.73, "dimensions_of_bonding": 3, "is_polar": false, "nearest_neighbours_Å": {"Li–Cl": 2.4, "Na–Cl": 2.79, "Pb–Cl": 2.86}, "neighbours": {"Na": "6 Cl at 2.79 Å [NaCl₆ octahedron]", "Li": "4 Cl (2 at 2.40 and 2 at 2.44 Å) [LiCl₄ tetrahedron, angles 99 to 120°]", "Pb": "6 Cl (2 at 2.86 and 4 at 2.89 Å) [PbCl₆ octahedron]", "Cl1": "1 Li at 2.40 Å, 2 Na at 2.79 Å and 1 Pb at 2.86 Å", "Cl2": "1 Li at 2.44 Å, 1 Na at 2.79 Å and 2 Pb at 2.89 Å"}, "shortest_distances_of_other_pairs_Å": {"Na–Na": 3.91, "Na–Pb": 3.98}, "lowest_mixture_of_other_formulas": [{"formula": "PbCl2", "space_group": "Pnma", "share_of_atoms": 0.429, "formation_energy_eV_per_atom": -1.464, "structure_is_from": "the Materials Project"}, {"formula": "LiCl", "space_group": "Fm-3m", "share_of_atoms": 0.286, "formation_energy_eV_per_atom": -2.126, "structure_is_from": "the Materials Project"}, {"formula": "NaCl", "space_group": "Fm-3m", "share_of_atoms": 0.286, "formation_energy_eV_per_atom": -2.147, "structure_is_from": "the Materials Project"}], "energy_above_that_mixture_meV_per_atom": 60}, "structure": {"cell": {"a": 7.827, "b": 8.139, "c": 11.246}, "sites": [["Na", "4c", 0.25, 0.25, 0.25], ["Li", "4e", 0, 0.25, 0.6389], ["Pb", "4a", 0, 0, 0], ["Cl", "8h", 0, 0.0055, 0.2543], ["Cl", "8i", 0.238, 0.25, 0.4983]], "relaxed_in": "r²SCAN+rVV10", "before_relaxation": {"source": "a calculated one from the Alexandria database", "space_group": "Imma", "cell": {"a": 7.99, "b": 8.296, "c": 11.451}, "sites": [["Na", "4c", 0.25, 0.25, 0.25], ["Li", "4e", 0, 0.25, 0.6391], ["Pb", "4a", 0, 0, 0], ["Cl", "8h", 0, 0.0044, 0.2522], ["Cl", "8i", 0.2424, 0.25, 0.4995]]}}, "notes_on_the_results": {"notes": ["Through its 6 Cl, Na shares edges with 2 Na and 4 Pb, and corners with 6 Li. Through its 4 Cl, Li shares corners with 6 Na and 6 Pb. Through its 6 Cl, Pb shares edges with 4 Na and 2 Pb, and corners with 6 Li.", "No moments survive from a start with parallel spins.", "The band gap is indirect, from the zone-boundary point k = (0, 0, 1) to Γ. The least direct gap lies at the zone-boundary point k = (0, 0, 1). Here k is in the reciprocal axes of the conventional cell."], "on_the_method": {"known_error": "On compounds with a large volume per atom in our tests, it missed measured formation enthalpies by 0.06 eV per atom and volumes by 1.7% on average. Its competing phases and elements may have used any of our builds. Put on one zero, their energies agreed within 0.13 meV per atom in nine of ten, but about one magnetic run in fifty ended in another state."}}, "run_times": {"relaxation_and_ground_state": ["The learned potential PET-MAD, first guess at the structure, which DFT may not use (14 atoms): 12 s on 4 vCPUs (AMD EPYC).", "r²SCAN+rVV10 single point, 3 runs (14 atoms): from 8 s (16 k-points) to 23 s (3×3×3 k-mesh, spin-polarised) on 4 vCPUs (Intel Xeon), summing to 47 s.", "r²SCAN+rVV10 relaxation (14 atoms, 3×3×3 k-mesh, 5 steps): 12 s on 16 vCPUs (Intel Xeon).", "r²SCAN+rVV10 single point with band energies (14 atoms, 3×3×3 k-mesh, bands at 54 k-points): 9 s on 16 vCPUs (Intel Xeon).", "r²SCAN+rVV10 single point with band energies (14 atoms, 3×3×3 k-mesh, bands at 8 k-points): 11 s on 4 vCPUs (Intel Xeon).", "r²SCAN+rVV10+SOC single point with band energies, 2 runs (14 atoms, 16 k-points): 5 s (bands at 10 k-points) and 7 s (with a search for the band edges over many further k-points) on 16 vCPUs.", "Together these used 13 vCPU-minutes."]}}